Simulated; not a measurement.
{"formula": "P2SeO7", "space_group": "Pa-3", "property": "large polarons", "method": {"name": "r²SCAN, by Fröhlich's model and Feynman's solution of it, from the band masses, the Born charges and the vibrations at Γ", "program": "dft", "known_error": "In our tests on six simple semiconductors and halides, the electrons' coupling lay within 20% of the value that follows from measurements in five (listed by Devreese, arXiv:cond-mat/0004497) and was half of it in CuCl (whose measured phonon we took from memory), and holes, edges of d or f bands and compounds of Pb, Bi or Po weren't tested."}, "notes": ["The remaining notes are on the crystal's structure and ground state.", "The gap in r²SCAN is typically 20 to 30% too narrow, by our tests."], "caution": "Some of these results are doubtful; see the notes after them.", "values": {"electron_frohlich_coupling": null, "electron_polaron_binding_meV": null, "electron_polaron_mass_m_e": null, "hole_frohlich_coupling": null, "hole_polaron_binding_meV": null, "hole_polaron_mass_m_e": null, "mean_longitudinal_polar_phonon_meV": null}, "structure": {"cell": {"a": 8.154}, "sites": [["P", "8c", 0.3876, 0.3876, 0.3876], ["Se", "4a", 0, 0, 0], ["O", "4b", 0.5, 0.5, 0.5], ["O", "24d", 0.0462, 0.7141, 0.3903]], "relaxed_in": "r²SCAN", "starting_structure": "a calculated one from the Open Quantum Materials Database"}, "ground_state": {"method": "r²SCAN", "program": "dft", "energy_above_hull_meV_per_atom": 114, "magnetic_order": "none"}, "notes_on_the_results": {"notes": ["A vibration at Γ is imaginary, at 153i cm⁻¹, so the crystal would distort. That vibration's kinetic energy is 59% O and 34% Se. The model can't be solved with that vibration. ε∞, which doesn't depend on the vibrations, is 3.63."]}, "run_times": {"this_property": ["r²SCAN DFPT Γ-point phonons, permittivity and Born charges with their ground state (40 atoms, 3×3×3 k-mesh, further k-points of its own for the field's response): 2.2 min on 16 vCPUs (Intel Xeon).", "r²SCAN single point with band energies, 3 runs (40 atoms, 3×3×3 k-mesh): from 7 s (bands at 12 k-points) to 51 s (bands at 56 k-points) on 16 vCPUs, summing to 75 s.", "Together these used 56 vCPU-minutes."]}}